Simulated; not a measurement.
{"formula": "PdPt3Au", "space_group": "C2/m", "property": "Bader charges", "method": {"name": "r²SCAN, with Bader's analysis of the density", "program": "our DFT code", "known_error": "In our tests on over 100 crystals, our DFT code's and VASP's mean charges of an element differed by 0.01 e in the median, and by about 0.3 e at most, in perchlorates, where our DFT code's match a calculation with all the electrons."}, "notes": ["Sites are numbered by element in the order of the structure's list, and are given only where an element's atoms differ by 0.05 e or more.", "A Bader charge is not an oxidation state: in a salt it's usually smaller, and in an alloy it also counts how the atoms share the space.", "Our own script averages the atoms' charges, and gives any maximum of the density on a bond between two like atoms of a non-metal or metalloid to those atoms.", "Electrons between the atoms, as in an electride, count as an atom's unless the density has a maximum there.", "The values leave out spin–orbit coupling."], "structure": {"cell": {"a": 12.674, "b": 4.762, "c": 5.527, "beta": 108.85}, "sites": [["Pd", "4i", 0.0998, 0, 0.4558], ["Pt", "4i", 0.1004, 0, 0.9577], ["Pt", "4i", 0.2954, 0, 0.3459], ["Pt", "4i", 0.2964, 0, 0.846], ["Au", "4i", 0.4999, 0, 0.2515]], "relaxed_in": "r²SCAN", "starting_structure": "a calculated one from the Alexandria database"}, "values": {"mean_charges_e": {"Pd": 0.14, "Pt": -0.04, "Au": 0.0}, "charges_of_unlike_sites_e": {"Pt1": -0.07, "Pt2": -0.05, "Pt3": -0.02}, "mean_basin_volumes_Å3": {"Pd": 14.2, "Pt": 16.1, "Au": 16.2}}, "ground_state": {"method": "r²SCAN", "program": "our DFT code", "energy_above_hull_meV_per_atom": 79, "magnetic_order": "none"}, "run_times": {"this_property": ["Our DFT code, r²SCAN single point with Bader charges (10 atoms, 576 k-points): 33 s on 16 vCPUs (Intel Xeon)."]}}